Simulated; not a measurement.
{"formula": "SmCrGe3", "space_group": "P6_3/mmc", "property": "surface energy and work function", "of": {"face": "(0 0 0 1)", "terminations": ["half a plane of Cr, with SmGe3 at 1.45 Å beneath it as cut", "half a plane of Cr, with SmGe3 at 1.47 Å beneath it as cut"]}, "method": {"name": "r²SCAN on a slab", "program": "our DFT code"}, "notes": ["The cut leaves half of one plane on each side, and a face that ends in a whole plane can have very different values.", "The slab's two sides differ, so its energy and stress are their means, and any pair of numbers is in the order of the terminations.", "The slab is bare and stoichiometric. A learned potential (PET-OMat) chose its cut and starting positions, from which r²SCAN relaxed it.", "The remaining notes are on the crystal's structure and ground state.", "Sm is calculated as trivalent, with its 4f electrons held in the core, so their moment and levels are left out. Its PAW file is pslibrary's, regenerated with an added f projector that was set by agreement with VASP.", "r²SCAN puts the magnetic metals Cr, Fe and Co too low in energy beside many of their compounds, so one that has been made can seem unstable, most of all where that element is among its competing phases.", "r²SCAN can give a metal moments that are too large, or that the real one lacks, and can choose the wrong order."], "caution": "Some of these results are doubtful; see the notes after them.", "values": {"mean_surface_energy_J_per_m2": null, "work_function_eV": null}, "structure": {"cell": {"a": 6.114, "c": 5.832}, "sites": [["Sm", "2c", "1/3", "2/3", 0.25], ["Cr", "2a", 0, 0, 0], ["Ge", "6h", 0.8045, 0.609, 0.25]], "relaxed_in": "r²SCAN", "starting_structure": "a calculated one from the Materials Project", "slab": {"atoms": 40, "thickness_A": 11.7, "surface_cell": {"a": 6.11, "b": 10.59, "gamma": 90.0}}}, "ground_state": {"method": "r²SCAN", "program": "our DFT code", "energy_above_hull_meV_per_atom": 60, "magnetic_order_without_4f_moments": "antiferromagnetic"}, "notes_on_the_results": {"notes": ["Those differ slightly, which adds to the error of any difference between the runs, and can by itself fail a check.", "The slab, or the cell that it's set against, may not have kept the crystal's state of spins and orbitals. So its figures are unreliable, and none is given as a value.", "The cut breaks 18.5 Sm–Ge (3.26 Å), 9.3 Cr–Ge (2.53 Å) and 3.1 Cr–Cr (2.90 to 2.93 Å) bonds per nm², for the two new faces together."], "on_the_method": {"known_error": "None applies, since it gives no value."}}, "run_times": {"this_property": ["The learned potential PET-OMat, first guess at the structure, which DFT may not use (20 atoms): 6 s on 4 vCPUs (AMD EPYC).", "The learned potential PET-OMat, screening and relaxations of candidate slabs, 4 runs: from 24 s (at most 96 atoms, 1 face) to 2.3 min (at most 96 atoms, 6 faces) on 16 vCPUs, summing to 4.5 min.", "Our DFT code, r²SCAN relaxation in a fixed cell, 4 runs (spin-polarised, cell with vacuum): from 42 s (20 atoms, 36 k-points, 5 steps) to 11 min (60 atoms, 18 k-points, 9 steps) on 16 vCPUs (Intel Xeon), summing to 25 min.", "Our DFT code, r²SCAN single point, 9 runs (spin-polarised): from 49 s (20 atoms, 81 k-points, cell with vacuum) to 11 min (60 atoms, 36 k-points, cell with vacuum) on 16 vCPUs (Intel Xeon), summing to 50 min.", "Our DFT code, r²SCAN relaxation in a fixed cell (40 atoms, 24 k-points, spin-polarised, cell with vacuum, 7 steps): 24 min on 16 vCPUs (AMD EPYC).", "Together these used 28 vCPU-hours.", "These runs were for 5 cuts of its faces together."]}}